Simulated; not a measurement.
{"formula": "K2LiPO4", "space_group": "C2/m", "property": "relaxed structure and formation energy", "method": {"name": "r²SCAN", "program": "dft", "known_error": "On oxides and halides in our tests, it missed measured formation enthalpies by 0.07 eV per atom and volumes by 1% on average. Its competing phases and elements may have used any of our builds. Put on one zero, their energies agreed within 0.13 meV per atom in nine of ten, but about one magnetic run in fifty ended in another state."}, "notes": ["A learned potential took the relaxation's first steps, and DFT finished it. No distortion of lower symmetry was looked for, except any that an order of spins or orbitals brings, so the crystal may be unstable against one.", "The hull is built from a list of measured and predicted phases of these elements, in the same method. Most of those were relaxed by a learned potential and then loosely by DFT, which in a few left the potential's cell as it was.", "A label such as K1 counts that element's sites, in the structure's order.", "The formation energy is relative to bcc K, bcc Li, black P (measured enthalpies usually start from red P or else from white P, which lies higher) and O₂ molecules.", "Our list of phases has no other structure of this formula, so none was compared.", "The gap in r²SCAN is typically 20 to 30% too narrow, by our tests."], "structure": {"cell": {"a": 8.097, "b": 7.445, "c": 7.279, "beta": 90.08}, "sites": [["K", "4g", 0, 0.2189, 0], ["K", "4i", 0.2985, 0, 0.3152], ["Li", "4h", 0, 0.1847, 0.5], ["P", "4i", 0.285, 0, 0.7381], ["O", "4i", 0.1085, 0, 0.6546], ["O", "4i", 0.2744, 0, 0.9499], ["O", "8j", 0.1216, 0.3307, 0.3282]], "relaxed_in": "r²SCAN", "before_relaxation": {"source": "a guess, made by putting other elements into another crystal's structure, and relaxing or resizing it with learned potentials", "space_group": "C2/m", "cell": {"a": 8.104, "b": 7.422, "c": 7.279, "beta": 90.12}, "sites": [["K", "4g", 0, 0.2179, 0], ["K", "4i", 0.2965, 0, 0.3152], ["Li", "4h", 0, 0.1842, 0.5], ["P", "4i", 0.2855, 0, 0.7379], ["O", "4i", 0.1091, 0, 0.6548], ["O", "4i", 0.2752, 0, 0.9499], ["O", "8j", 0.1213, 0.3301, 0.3283]]}}, "values": {"formation_energy_eV_per_atom": -2.475, "energy_above_hull_meV_per_atom": 0, "cohesive_energy_eV_per_atom": 4.73, "band_gap_eV": 5.73, "gap_is_direct": true, "least_direct_gap_eV": 5.73, "density_g_per_cm3": 2.73, "volume_Å3_per_atom": 13.71, "magnetic_order": "none", "dimensions_of_bonding": 3, "is_polar": false, "nearest_neighbours_Å": {"P–O": 1.54, "Li–O": 1.93, "K–O": 2.67}, "neighbours": {"K1 and K2": "8 O at 2.67 to 3.12 Å [more O from 3.30 Å]", "Li": "4 O (2 at 1.93 and 2 at 1.98 Å) [LiO₄ tetrahedron, angles 92 to 122°]", "P": "4 O (1 at 1.54 and 3 at 1.55 Å)", "O1": "1 P at 1.55 Å, 2 Li at 1.98 Å and 3 K (1 at 2.91 and 2 at 3.12 Å)", "O2": "1 P at 1.54 Å and 5 K (1 at 2.67, 2 at 2.78 and 2 at 2.80 Å)", "O3": "1 P at 1.55 Å, 1 Li at 1.93 Å and 4 K at 2.71 to 2.96 Å"}, "shortest_distances_of_other_pairs_Å": {"Li–Li": 2.75, "K–P": 3.08, "K–Li": 3.09, "K–K": 3.26}, "lowest_mixture_of_other_formulas": [{"formula": "K3PO4", "space_group": "Pnma", "share_of_atoms": 0.667, "formation_energy_eV_per_atom": -2.393, "structure_is_from": "the Materials Project"}, {"formula": "Li3PO4", "space_group": "Pmn2_1", "share_of_atoms": 0.333, "formation_energy_eV_per_atom": -2.588, "structure_is_from": "the Materials Project"}], "energy_above_that_mixture_meV_per_atom": -17}, "notes_on_the_results": {"notes": ["Through its 4 O, Li shares an edge with 1 Li, and corners with 4 P. Through its 4 O, P shares corners with 4 Li. That count leaves out K.", "The relaxed crystal is itself among the listed phases, one built by analogy with a form of K₂LiVO₄.", "No moments survive from a start with parallel spins.", "The band gap is direct, at Γ."]}, "run_times": {"relaxation_and_ground_state": ["The learned potential PET-MAD, first guess at the structure, which DFT may not use (16 atoms): 11 s on 4 vCPUs (Intel Xeon).", "r²SCAN single point (16 atoms, 45 k-points, spin-polarised): 26 s on 4 vCPUs (Intel Xeon).", "r²SCAN single point (16 atoms, 192 k-points): 10 s on 16 vCPUs (Intel Xeon).", "r²SCAN relaxation (16 atoms, 45 k-points, 5 steps): 17 s on 16 vCPUs (Intel Xeon).", "r²SCAN single point with band energies (16 atoms, 45 k-points, bands at 78 k-points): 8 s on 16 vCPUs (Intel Xeon).", "r²SCAN single point with band energies (16 atoms, 45 k-points, bands at 5 k-points): 16 s on 4 vCPUs (Intel Xeon).", "Together these used 13 vCPU-minutes."]}}